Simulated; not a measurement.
{"formula": "BaNiF5", "space_group": "P2_12_12_1", "property": "refractive index and optical absorption", "method": {"name": "r²SCAN+U by independent particles, moved to HSE06's gap, without excitons, local fields, phonons or spin–orbit coupling", "program": "dft", "known_error": "We have no test on magnets, and in our tests on 54 other crystals with direct gaps over 1.2 eV, it missed the refractive index measured below the gap by 3% on average."}, "notes": ["The onsets share the error of HSE06's gap. In our tests on 44 magnetic insulators of 3d metals, HSE06 missed the measured gap, mostly an edge of absorption, by 0.7 eV on average, and was usually too wide.", "The remaining notes are on the crystal's structure and ground state.", "In our tests on five chlorides and bromides, the gap in r²SCAN with a U was up to 1.5 eV too narrow. We have tested no fluoride, whose gap may be several eV too narrow.", "r²SCAN+U can choose the wrong magnetic order, or give one to a crystal that really has none."], "caution": "Some of these results are doubtful; see the notes after them.", "structure": {"cell": {"a": 4.801, "b": 5.72, "c": 13.809}, "sites": [["Ba", "4a", 0.2295, 0.1433, 0.1599], ["Ni", "4a", 0.1562, 0.1313, 0.4166], ["F", "4a", 0.0055, 0.8983, 0.4859], ["F", "4a", 0.0451, 0.8737, -0.0009], ["F", "4a", 0.1402, 0.6343, 0.1645], ["F", "4a", 0.1892, 0.1038, 0.8269], ["F", "4a", 0.208, 0.6298, 0.844]], "relaxed_in": "r²SCAN+U (U = 2.4 eV on Ni)", "starting_structure": "a guess, made by putting other elements into another crystal's structure, and relaxing or resizing it with learned potentials"}, "values": {"refractive_index_at_long_wavelengths": 1.67, "electronic_permittivity": 2.79, "refractive_index_at_589_nm": 1.72, "refractive_index_at_589_nm_by_polarisation": {"along a": 1.73, "along b": 1.68, "along c": 1.74}, "birefringence_at_long_wavelengths": 0.046, "birefringence_at_589_nm": 0.065, "abbe_number": 17, "onset_of_direct_absorption_at_1_per_μm_eV": 3.27, "onset_above_band_gap_eV": 0.08, "onset_of_direct_absorption_at_10_per_μm_eV": 3.4, "direct_absorption_at_589_nm_per_μm": 0, "efficiency_of_an_ideal_solar_cell_0.5_μm_thick_by_direct_absorption_percent": 2.4}, "ground_state": {"method": "r²SCAN+U", "program": "dft", "energy_above_hull_meV_per_atom": 0, "magnetic_order": "ferromagnetic"}, "notes_on_the_results": {"notes": ["Every transition is moved up by 1.84 eV, which makes the least direct gap 3.20 eV, as in HSE06. That is also its band gap, to within 0.02 eV.", "The transition across r²SCAN+U's least direct gap, at Γ, is weak: its Kane energy 2|p|²/m is 0.01 eV, as a mean over polarisations (0.04 along a, 0.00 along b and 0.00 along c). No transition at that point up to 3.0 eV higher has a mean Kane energy of 1 eV.", "Some polarisation reaches 1 per μm at 3.23 eV, and at 3.33 eV all of them do, a spread of 0.10 eV. By axis, it is first reached at 3.23 eV along a, 3.33 eV along b and 3.28 eV along c.", "Up to 10 eV, the mean ε₂, smoothed, has 5 peaks, of which the lowest in energy and the most prominent are 1.3 at 3.5 eV, 1.0 at 5.6 eV, 2.9 at 6.6 eV and 1.6 at 8.5 eV.", "Sunlight (AM1.5G) offers 1.1 mA/cm² above the band gap of 3.19 eV, of which a film 500 nm thick on a mirror, with no reflection at its front, absorbs 0.9. With only the radiative loss of a perfect absorber with that gap, a film's efficiency would be 2.4%. That is as uncertain as the absorption near the edge.", "The shift exceeds the gap that it corrects, so the strength of the absorption near the edge is uncertain. Where that absorption is strong, the index is uncertain too, even at long wavelengths. In a magnet one shift for all transitions is crude, and those within an ion's own shell, which colour many such crystals, are missing."]}, "run_times": {"this_property": ["HSE06 single point with band energies (28 atoms, 30 k-points, bands at 7 k-points, spin-polarised): 3.6 min on 16 vCPUs (AMD EPYC).", "r²SCAN+U single point with independent-particle optics, 2 runs (28 atoms, 120 k-points, spin-polarised): 3.0 min (1 k-point for the optics, 76 empty bands) and 24 min (122 empty bands) on 16 vCPUs (AMD EPYC).", "Together these used 8.1 vCPU-hours."]}}